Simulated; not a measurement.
{"formula": "BaMn2Sb2", "space_group": "I4/mmm", "property": "effective masses", "method": {"name": "r²SCAN+rVV10 without spin–orbit coupling or phonons, as the bare bands' conductivity masses, averaged over each edge's carriers at 300 K", "program": "The DFT code and BoltzTraP2 26.3.1", "known_error": "We have no test on magnets, whose masses depend strongly on the functional."}, "notes": ["A carrier's mass is the harmonic mean over directions.", "The distance to the next band is the least at one k-point, among the states within 0.1 eV of the edge.", "Spin–orbit coupling on its heavy atoms can change the masses markedly.", "The moments are held in their order, which a real crystal may have lost at 300 K. Another order, even of nearly the same energy, can halve or double a heavy mass.", "Coordinates of k are in the reciprocal axes of the conventional cell.", "The remaining notes are on the crystal's structure and ground state.", "Without a U, the gap in r²SCAN+rVV10 of a compound with moments on an open d shell can be several times too narrow.", "r²SCAN+rVV10 can choose the wrong magnetic order, or give one to a crystal that really has none."], "caution": "Some of these results are doubtful; see the notes after them.", "structure": {"cell": {"a": 4.396, "c": 14.269}, "sites": [["Ba", "2a", 0, 0, 0], ["Mn", "4d", 0, 0.5, 0.25], ["Sb", "4e", 0, 0, 0.3643]], "relaxed_in": "r²SCAN+rVV10", "starting_structure": "a calculated one from the Materials Project"}, "values": {"electron_mass_mₑ": 0.35, "electron_masses_by_direction_mₑ": {"in the ab plane": 0.27, "along c": 0.97}, "electron_density_of_states_mass_mₑ": 0.63, "effective_density_of_conduction_states_at_300_K_per_cm3": 1.2e+19, "conduction_bottom_at": "near k = (0, 0, 0.59)", "distance_to_the_next_conduction_band_of_its_spin_eV": 0.02, "hole_mass_mₑ": 0.8, "hole_masses_by_direction_mₑ": {"in the ab plane": 2.0, "along c": 0.37}, "hole_density_of_states_mass_mₑ": 2.0, "effective_density_of_valence_states_at_300_K_per_cm3": 7.3e+19, "valence_top_at": "near k = (0.03, 0.03, 0)", "distance_to_the_next_valence_band_of_its_spin_eV": 0.15}, "ground_state": {"method": "r²SCAN+rVV10", "program": "dft", "energy_above_hull_meV_per_atom": 0, "magnetic_order": "antiferromagnetic"}, "notes_on_the_results": {"notes": ["HSE06 puts the conduction bottom near k = (0, 0, 0.67), so the electrons' masses may differ from these.", "HSE06 puts the valence top near k = (0.2, 0.2, 0), so the holes' masses may differ from these.", "The gap of these bands, 0.46 eV, is well under HSE06's, 0.78, so a light band's mass is probably too light.", "The real crystal may be a metal, without these band edges."]}, "run_times": {"this_property": ["r²SCAN+rVV10 single point with band energies, 2 runs (5 atoms, 288 k-points, spin-polarised): 17 s (bands at 2 k-points) and 24 s (bands at 48 k-points) on 4 vCPUs (AMD EPYC).", "r²SCAN+rVV10 single point with band energies, 5 runs (5 atoms, 288 k-points, spin-polarised): from 13 s (bands at 192 k-points) to 23 s (bands at 320 k-points) on 16 vCPUs (AMD EPYC), summing to 82 s.", "BoltzTraP2, band interpolation and Boltzmann transport (5 atoms, 10 bands, 697 irreducible k-points): 25 s on 4 vCPUs (Intel Xeon).", "Together these used 26 vCPU-minutes."]}}